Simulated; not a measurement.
{"formula": "Ag2GaAlSe4", "space_group": "I-4", "property": "dielectric response", "method": {"name": "r²SCAN perturbation theory for the field, and r²SCAN+rVV10 finite displacements for the vibrations, at 0 K", "program": "dft", "known_error": "In our tests against measurements, in r²SCAN, electronic permittivities over 5, in transition metals' compounds, were typically 16% too high (12 crystals), and static ones under 20 in those compounds were 13% off (10, mostly measured at room temperature)."}, "notes": ["In our tests on crystals that have gaps under 1.5 eV and no Pb or Bi, the electronic permittivity was up to 40% off.", "The indices and the reflectance, at normal incidence, hold well below the gap and above the vibrations, and the polarisability is by Clausius and Mossotti's relation. A single permittivity is a mean over directions, and the single index and the reflectance follow from the mean electronic permittivity. The principal indices are listed lowest first, and the birefringence is their spread.", "Tensors have x along a and y in the plane of a and b, and a Born tensor is that of the atom at its site's listed position, with a row for each direction of the field. An element's sites are numbered in the structure's order.", "The listed frequencies are harmonic, at Γ and transverse, with each degenerate set given once. Stability away from Γ wasn't calculated.", "The static permittivity is for a cell that keeps its shape, so it leaves out any part from a piezoelectric strain.", "The remaining notes are on the crystal's structure and ground state.", "r²SCAN+rVV10 puts Cu's and Ag's filled d levels too high, so such a compound's gap is typically 0.6 to 1.1 eV too narrow, and can close."], "structure": {"cell": {"a": 5.984, "c": 10.888}, "sites": [["Ag", "2a", 0, 0, 0], ["Ag", "2c", 0, 0.5, 0.25], ["Ga", "2b", 0, 0, 0.5], ["Al", "2d", 0, 0.5, 0.75], ["Se", "8g", 0.2163, 0.251, 0.626]], "relaxed_in": "r²SCAN+rVV10", "starting_structure": "a calculated one from the Open Quantum Materials Database"}, "values": {"static_permittivity": 9.32, "electronic_permittivity": 6.86, "ionic_permittivity": 2.46, "refractive_index": 2.62, "principal_refractive_indices": [2.585, 2.636, 2.636], "birefringence": 0.052, "reflectance_below_the_gap": 0.2, "electronic_polarisability_Å3_per_formula_unit": 30.8, "static_permittivity_tensor": [[9.38, 0, 0], [0, 9.38, 0], [0, 0, 9.19]], "electronic_permittivity_tensor": [[6.95, 0, 0], [0, 6.95, 0], [0, 0, 6.68]], "born_charges_e": [{"site": "Ag1", "mean": 1.14, "tensor": [[1.23, -0.08, 0], [0.08, 1.23, 0], [0, 0, 0.96]]}, {"site": "Ag2", "mean": 1.13, "tensor": [[1.21, 0.07, 0], [-0.07, 1.21, 0], [0, 0, 0.97]]}, {"site": "Ga", "mean": 2.71, "tensor": [[2.66, -0.09, 0], [0.09, 2.66, 0], [0, 0, 2.79]]}, {"site": "Al", "mean": 2.56, "tensor": [[2.51, 0.38, 0], [-0.38, 2.51, 0], [0, 0, 2.65]]}, {"site": "Se", "mean": -1.88, "tensor": [[-1.7, -0.07, 0.03], [0.07, -2.11, -0.74], [0.09, -0.64, -1.84]]}], "infrared_active_frequencies_cm-1": [22, 53, 58, 87, 141, 150, 159, 166, 243, 245, 344, 354], "permittivity_that_each_adds": [0.09, 0.01, 0.01, 0.15, 0.33, 0.36, 0.12, 0.01, 0.22, 0.48, 0.23, 0.45], "other_optical_frequencies_cm-1": [154, 177, 213], "highest_polar_longitudinal_frequency_cm-1": 373}, "ground_state": {"method": "r²SCAN+rVV10", "program": "dft", "energy_above_hull_meV_per_atom": 1, "magnetic_order": "none"}, "notes_on_the_results": {"notes": ["Of the 2.46 that the ions add to the mean permittivity, 0.48 comes from the vibration at 245 cm⁻¹ (kinetic energy 52% Ga and 47% Se), 0.45 from that at 354 cm⁻¹ (81% Al and 18% Se) and 0.36 from that at 150 cm⁻¹ (68% Se, 19% Ag and 13% Ga). The lowest vibration that adds 0.1 or more is at 87 cm⁻¹ (39% Ag, 35% Se and 20% Ga), and adds 0.15. The polar vibrations' mean frequency, weighted by what each adds and taken over inverse squares, is 175 cm⁻¹. That leaves out those under 58 cm⁻¹, which together add only 0.10.", "The lowest optical vibration's kinetic energy is 65% Ag and 32% Se, and the highest one's 81% Al and 18% Se."]}, "run_times": {"this_property": ["r²SCAN+rVV10 finite-difference Γ-point phonons with their ground state (8 atoms, 128 k-points): 3.1 min on 16 vCPUs (AMD EPYC).", "r²SCAN DFPT permittivity and Born charges with their ground state (8 atoms, 128 k-points, 192-point k-mesh for the field's response in a reduced basis): 2.6 min on 16 vCPUs (AMD EPYC).", "Together these used 91 vCPU-minutes."]}}